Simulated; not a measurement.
{"series": "Au in the voids of amorphous equal alloys of Ru", "what_changes": "the other metal", "about": "These values are gathered from the members' own records, and the series may have further members that aren't given here. A pair of members is compared in the methods that have both. The methods disagree on it if two put it in opposite orders, each by more than any stated margin, and it's otherwise too close to tell if one is within that margin. Signs are counted likewise. A percentage is null where the mean size is within the margin. Agreement between methods doesn't show that they're right.", "quantities": [{"quantity": "the mean solution energy of an extra atom that was put into a void, against its element, in eV", "methods_and_checks": ["Plane-wave PAW DFT, on paths that a learned potential proposed, in cells of 100 to 120 atoms that learned potentials quenched. The other methods are single points on them, and PBEsol's and RPBE's are scaled to their own volumes. This missed its check. In 16 scored cases in glasses of metals alone, the main method's mean barrier was on average 48% from the measured activation energy of diffusion (Hahn et al., 1987; Dörner and Mehrer, 1991; Sharma et al., 1994; Faupel et al., 2003; Rigoni et al., 2024), and too low in all, where our mark was 20%. So these single hops' barriers and rates shouldn't be taken for those of long-range diffusion. Changes between guests in one glass were off by a mean of 0.18 eV, or 65% of their measured size, and 8 of the 8 over 0.3 eV had the right sign. Ag's mean barrier in CuZr was 32% over a doubtful measurement that we had set aside beforehand. No solution energy was checked. Sites differ, so in nitrides and carbides a case's mean solution energy has a standard error of about 0.24 eV (34% of its typical size), and its mean barrier one of 0.23 eV (18%). In other hosts those are 0.16 eV (26%) and 0.18 eV (16%)."], "members": [{"member": "amorphous Ru₅₀Ti₅₀", "note": "In 3 of 6 places it took a host atom's site. Its record has doubts on 1 of 6 places.", "PBEsol": -0.08, "RPBE": 0.06}, {"member": "amorphous Ru₅₀Zr₅₀", "note": "In 2 of 6 places it took a host atom's site.", "r²SCAN": -0.39, "PBEsol": -0.43, "RPBE": -0.33}, {"member": "amorphous Ru₅₀Ta₅₀", "note": "In 4 of 6 places it took a host atom's site.", "r²SCAN": 0.57, "PBEsol": 0.44, "RPBE": 0.54}]}, {"quantity": "the mean barrier of the lowest single hop that was found from where it came to rest, in eV", "methods_and_checks": ["Plane-wave PAW DFT, on paths that a learned potential proposed, in cells of 100 to 120 atoms that learned potentials quenched. The other methods are single points on them, and PBEsol's and RPBE's are scaled to their own volumes. This missed its check. In 16 scored cases in glasses of metals alone, the main method's mean barrier was on average 48% from the measured activation energy of diffusion (Hahn et al., 1987; Dörner and Mehrer, 1991; Sharma et al., 1994; Faupel et al., 2003; Rigoni et al., 2024), and too low in all, where our mark was 20%. So these single hops' barriers and rates shouldn't be taken for those of long-range diffusion. Changes between guests in one glass were off by a mean of 0.18 eV, or 65% of their measured size, and 8 of the 8 over 0.3 eV had the right sign. Ag's mean barrier in CuZr was 32% over a doubtful measurement that we had set aside beforehand. No solution energy was checked. Sites differ, so in nitrides and carbides a case's mean solution energy has a standard error of about 0.24 eV (34% of its typical size), and its mean barrier one of 0.23 eV (18%). In other hosts those are 0.16 eV (26%) and 0.18 eV (16%)."], "members": [{"member": "amorphous Ru₅₀Ti₅₀", "note": "In 3 of 6 places it took a host atom's site. Its record has doubts on 1 of 6 places.", "r²SCAN": 1.18, "PBEsol": 1.26, "RPBE": 1.09}, {"member": "amorphous Ru₅₀Zr₅₀", "note": "In 2 of 6 places it took a host atom's site.", "r²SCAN": 1.02, "PBEsol": 1.02, "RPBE": 0.92}, {"member": "amorphous Ru₅₀Ta₅₀", "note": "In 4 of 6 places it took a host atom's site.", "r²SCAN": 1.36, "PBEsol": 1.39, "RPBE": 1.27}], "agreement": {"margin": 0.05, "all methods": {"on_each_member's_sign": {"agree": 3, "disagree": 0}, "on_each_pair's_order": {"agree": 3, "disagree": 0}}, "PBEsol against r²SCAN": {"on_each_member's_sign": {"agree": 3, "disagree": 0}, "on_each_pair's_order": {"agree": 3, "disagree": 0}, "mean_difference": 0.0367, "mean_absolute_difference_as_percent_of_the_mean_size": 3.1, "mean_absolute_difference_in_changes_between_members_as_percent_of_their_mean_size": 23.5}, "RPBE against r²SCAN": {"on_each_member's_sign": {"agree": 3, "disagree": 0}, "on_each_pair's_order": {"agree": 3, "disagree": 0}, "mean_difference": -0.0933, "mean_absolute_difference_as_percent_of_the_mean_size": 7.9, "mean_absolute_difference_in_changes_between_members_as_percent_of_their_mean_size": 2.9}}}, {"quantity": "the mean energy at that hop's top, against the guest's element, in eV", "methods_and_checks": ["Plane-wave PAW DFT, on paths that a learned potential proposed, in cells of 100 to 120 atoms that learned potentials quenched. The other methods are single points on them, and PBEsol's and RPBE's are scaled to their own volumes. This missed its check. In 16 scored cases in glasses of metals alone, the main method's mean barrier was on average 48% from the measured activation energy of diffusion (Hahn et al., 1987; Dörner and Mehrer, 1991; Sharma et al., 1994; Faupel et al., 2003; Rigoni et al., 2024), and too low in all, where our mark was 20%. So these single hops' barriers and rates shouldn't be taken for those of long-range diffusion. Changes between guests in one glass were off by a mean of 0.18 eV, or 65% of their measured size, and 8 of the 8 over 0.3 eV had the right sign. Ag's mean barrier in CuZr was 32% over a doubtful measurement that we had set aside beforehand. No solution energy was checked. Sites differ, so in nitrides and carbides a case's mean solution energy has a standard error of about 0.24 eV (34% of its typical size), and its mean barrier one of 0.23 eV (18%). In other hosts those are 0.16 eV (26%) and 0.18 eV (16%)."], "members": [{"member": "amorphous Ru₅₀Ti₅₀", "note": "In 3 of 6 places it took a host atom's site. Its record has doubts on 1 of 6 places.", "r²SCAN": 1.25, "PBEsol": 1.18, "RPBE": 1.15}, {"member": "amorphous Ru₅₀Zr₅₀", "note": "In 2 of 6 places it took a host atom's site.", "r²SCAN": 0.64, "PBEsol": 0.59, "RPBE": 0.59}, {"member": "amorphous Ru₅₀Ta₅₀", "note": "In 4 of 6 places it took a host atom's site.", "r²SCAN": 1.93, "PBEsol": 1.83, "RPBE": 1.81}], "agreement": {"margin": 0.05, "all methods": {"on_each_member's_sign": {"agree": 3, "disagree": 0}, "on_each_pair's_order": {"agree": 3, "disagree": 0}}, "PBEsol against r²SCAN": {"on_each_member's_sign": {"agree": 3, "disagree": 0}, "on_each_pair's_order": {"agree": 3, "disagree": 0}, "mean_difference": -0.0733, "mean_absolute_difference_as_percent_of_the_mean_size": 5.8, "mean_absolute_difference_in_changes_between_members_as_percent_of_their_mean_size": 3.9}, "RPBE against r²SCAN": {"on_each_member's_sign": {"agree": 3, "disagree": 0}, "on_each_pair's_order": {"agree": 3, "disagree": 0}, "mean_difference": -0.09, "mean_absolute_difference_as_percent_of_the_mean_size": 7.1, "mean_absolute_difference_in_changes_between_members_as_percent_of_their_mean_size": 5.4}}}]}